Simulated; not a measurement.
{"step": "C–C + H₂ → C–H + H–C", "site": "one of the stack's own C–C bonds", "place": "1.1 Å into the 4H-SiC from interface 1, the Si face, (0001), of 4H-SiC under SiO₂", "stack": "SiO₂ on the polar faces of 4H-SiC (model 4)", "series": ["the reactions of one bond (at C155–C169, one of the stack's own C–C bonds) in a stack of SiO₂ on the polar faces of 4H-SiC (model 4), by the reagent"], "model": "The clean cell has 280 atoms and is 11.1 × 11.1 Å in the plane. It repeats 15 Å of 4H-SiC and 11 Å of amorphous SiO₂, with no vacuum. In the plane the 4H-SiC has r²SCAN's lattice constant (a = 3.078 Å). The film is one small, fully bonded network of about 2.3 g/cm³, which stands in for the glass. Interface 1 has 11 Si–O bonds to the film, with one C adatom on a hollow between three Si (the H3 site) and one C atom on a Si site of the top plane. Interface 2 has six C–Si and three C–O bonds to the film. The cell is one of 48 networks that were annealed by switching bonds under a model of springs, with eight H atoms on chosen sorts of site. The learned potential PET-MAD relaxed the lowest, and r²SCAN chose among eight for a low energy, a clean gap, a small field in the channel and a usual density. The cell was aged until 47 anneals and pushes with PET-MAD proposed nothing that r²SCAN put 0.01 eV lower. r²SCAN then relaxed its atoms and its period. A real interface has many local structures, and this is only one.", "method": "Plane-wave PAW DFT in our DFT code, with waves that fade out about a cutoff of 510 eV and end at 561, the one k-point (¼, ¼, ¼) and 0.01 eV of Gaussian smearing. A model of springs sketched routes for this step, with its possible partners and the sides from which they meet. PET-MAD and another learned potential followed those, and proposed 3 routes. The meta-GGA r²SCAN took a single point at each one's top, and relaxed the ends of each, with all atoms free in a fixed lattice. It ran a climbing-image nudged elastic band of five inner images on 1 of them. The screened hybrid HSE06 then relaxed that route's ends and band again. The values in the double range-separated hybrid HISS are single points on HSE06's structures. The values in r²SCAN+rVV10 and the GGA RPBE are single points on r²SCAN's structures. The periodic images of each stage's fitted dipole are removed by this study's own model of layered dielectrics. Every functional's start, top and end were solved with a search for lower electronic states. This is one step at one site of one model, and another mechanism can be lower. The energies have no vibrations, tunnelling or temperature.", "known_errors": "Against 10 measured activation energies of H₂'s reaction with dangling bonds and of the H's loss, with zero-point terms, HSE06 was 0.35 eV off on average (16% of their size). That missed our marks, but beat predicting no change between like cases. The others' mean misses were: HISS 0.36 eV (17%), r²SCAN 0.39 eV (18%). At the Si and Ge of a channel, its barriers counted from H₂ in the gas were on average 0.33 eV too low (21%), and its energies to free an H atom 0.48 eV too high (18%). Some of the measured barriers count from H₂ dissolved in the oxide, which could move that first error by 0.1 eV (6%) either way. Those are all in Si, SiGe, SiC or SiO₂, and no other material's, passivant's or step's energy was checked. In 162 cases drawn at random, a wider search from another seed found a top over 0.1 eV lower in r²SCAN for 11, by up to 1.05 eV (65% of its barrier). In 124 cases, VASP's r²SCAN barrier on the same structures differed by 0.01 eV on average (0.9%).", "conventions": "The reaction energy is the end's less the start's. Each is this route's own local minimum, with the reactants or the products side by side, and their lowest form can lie well under it. Atoms keep their numbers in the clean stack, but for added ones and the site's own H, which follow those, and z runs across the layers. Each near atom is given in one periodic image, so a bond may cross the cell's edge. An IAO charge is an atom's charge in our DFT code's intrinsic atomic orbitals.", "bonds_in_HSE06": {"broken": ["C155–C169", "H281–H282"], "formed": ["C155–H281", "C169–H282"]}, "barrier_eV": {"HSE06": 3.63, "HISS": 3.73, "r²SCAN": 3.54, "r²SCAN+rVV10": 3.55, "RPBE": 3.62}, "reverse_barrier_eV": {"HSE06": 3.58, "HISS": 3.86, "r²SCAN": 3.37, "r²SCAN+rVV10": 3.33, "RPBE": 3.23}, "reaction_energy_eV": {"HSE06": 0.05, "HISS": -0.13, "r²SCAN": 0.17, "r²SCAN+rVV10": 0.22, "RPBE": 0.4}, "eV over the neutral site alone and H₂ in the gas": {"start": {"HSE06": 0.23, "HISS": 0.18, "r²SCAN": 0.14, "r²SCAN+rVV10": 0.03, "RPBE": 0.5}, "top": {"HSE06": 3.86, "HISS": 3.91, "r²SCAN": 3.68, "r²SCAN+rVV10": 3.58, "RPBE": 4.12}, "end": {"HSE06": 0.28, "HISS": 0.05, "r²SCAN": 0.31, "r²SCAN+rVV10": 0.25, "RPBE": 0.89}}, "agreement_of_the_functionals": {"spread_of_the_barrier": "0.19 eV, or 5% of HSE06's barrier", "all_give_the_reaction_energy_one_sign": false}, "paths": {"HSE06": {"distance_along_it_angstrom": [0.0, 1.08, 1.67, 2.97, 4.34, 5.93, 7.35], "uncorrected_energy_eV": [0.0, 0.01, 0.07, 0.48, 1.36, 3.63, 0.05], "lengths_angstrom": {"C155–C169": [1.64, 1.64, 1.64, 1.64, 1.8, 2.92, 2.89], "C155–H281": [4.36, 4.26, 3.79, 3.0, 2.12, 1.78, 1.07], "C169–H282": [3.38, 3.22, 3.12, 2.78, 2.53, 1.92, 1.09], "H281–H282": [0.74, 0.74, 0.74, 0.74, 0.73, 0.8, 1.45]}}, "r²SCAN": {"distance_along_it_angstrom": [0.0, 0.95, 2.29, 3.73, 4.83, 5.96, 7.39], "uncorrected_energy_eV": [0.0, 0.03, 0.25, 0.85, 2.19, 3.54, 0.17], "lengths_angstrom": {"C155–C169": [1.65, 1.65, 1.65, 1.67, 2.3, 2.93, 2.88], "C155–H281": [4.38, 4.12, 3.41, 2.55, 2.1, 1.76, 1.07], "C169–H282": [3.38, 3.63, 2.95, 2.64, 2.47, 1.95, 1.09], "H281–H282": [0.74, 0.74, 0.74, 0.73, 0.73, 0.8, 1.46]}}}, "hydrogen's_vibrations_in_r²SCAN": {"moving_atoms_with_all_others_held": ["H281", "H282"], "harmonic_modes_per_cm": {"start": [207, 323, 345, 370, 575, 4440], "top": ["795i", 420, 872, 940, 1010, 3247], "end": [768, 831, 1138, 1300, 2972, 3230], "H₂ in the gas": [4437]}, "zero_point_energy_to_add_eV": {"barrier": {"H": 0.014, "D": 0.01}, "top_over_H₂_in_the_gas": {"H": 0.13, "D": 0.09}, "reverse_barrier": {"H": -0.232, "D": -0.164}, "reaction_energy": {"H": 0.247, "D": 0.175}}}, "rates": {"about": "Estimates as (kT/h) exp(−barrier/kT), with any zero-point term above, and with no entropy or tunnelling. They are for atoms that already lie as at that end, so the supply of a reactant isn't in them. A barrier under 0.15 eV has none, nor has a path with no top between its ends, or an end that is held or that lies over a dip. The isotope ratio is from the harmonic partition functions of the modes above. An error of 0.1 eV is a factor of 18 at 125 °C, and of 6 at 400 °C.", "forward at 125 °C": {"log10_per_second": {"HSE06": -33.2, "HISS": -34.5, "r²SCAN": -32.1, "r²SCAN+rVV10": -32.2, "RPBE": -33.1}, "spread_in_decades": 2.4, "rate_over_that_with_D_for_every_moving_H": 1.6}, "forward at 400 °C": {"log10_per_second": {"HSE06": -14.1, "HISS": -14.9, "r²SCAN": -13.5, "r²SCAN+rVV10": -13.5, "RPBE": -14.1}, "spread_in_decades": 1.4, "rate_over_that_with_D_for_every_moving_H": 1.7}, "reverse at 125 °C": {"log10_per_second": {"HSE06": -29.5, "HISS": -33.0, "r²SCAN": -26.8, "r²SCAN+rVV10": -26.3, "RPBE": -25.0}, "spread_in_decades": 8.0, "rate_over_that_with_D_for_every_moving_H": 6.4}, "reverse at 400 °C": {"log10_per_second": {"HSE06": -11.9, "HISS": -14.0, "r²SCAN": -10.3, "r²SCAN+rVV10": -10.0, "RPBE": -9.3}, "spread_in_decades": 4.7, "rate_over_that_with_D_for_every_moving_H": 2.9}}, "electrons_in_HSE06": {"gap of 4H-SiC, eV": 3.13, "start": {"iao_charges": {"H281": 0.02, "H282": -0.02, "C155": -0.79, "C169": -0.09}}, "top": {"iao_charges": {"H281": 0.07, "H282": -0.02, "C155": -1.25, "C169": 0.05}, "localised orbitals over the valence edge of 4H-SiC": [{"eV": 0.92, "spin": "both", "filling": 1.0, "largest_shares": {"C155": 0.45}}, {"eV": 2.75, "spin": "both", "filling": 0.0, "largest_shares": {"C169": 0.35, "C153": 0.06, "H282": 0.06, "C152": 0.06}}]}, "end": {"iao_charges": {"H281": 0.21, "H282": 0.19, "C155": -1.06, "C169": -0.31}}}, "ends_in_HSE06": {"start": [{"atom": "H281", "bonds_angstrom": {"H282": 0.741}}, {"atom": "H282", "bonds_angstrom": {"H281": 0.741}}, {"atom": "C155", "bonds_angstrom": {"C169": 1.642, "Si173": 1.912, "Si140": 1.923, "Si172": 1.938}, "bond_angles_degrees": [103.2, 104.8, 106.6, 109.7, 115.1, 116.3]}, {"atom": "C169", "bonds_angstrom": {"H183": 1.09, "C153": 1.636, "C152": 1.641, "C155": 1.642}, "bond_angles_degrees": [105.1, 105.2, 105.3, 113.0, 113.5, 113.6]}], "end": [{"atom": "H281", "bonds_angstrom": {"C155": 1.068}}, {"atom": "H282", "bonds_angstrom": {"C169": 1.086}}, {"atom": "C155", "bonds_angstrom": {"H281": 1.068, "Si173": 1.83, "Si172": 1.847, "Si140": 1.859}, "bond_angles_degrees": [98.6, 105.8, 105.9, 111.6, 116.0, 116.6]}, {"atom": "C169", "bonds_angstrom": {"H183": 1.084, "H282": 1.086, "C152": 1.605, "C153": 1.608}, "bond_angles_degrees": [96.1, 105.3, 105.7, 112.0, 112.8, 121.2]}]}, "near_atoms_in_HSE06_angstrom": {"start": {"H282": [-1.1, -0.84, 1.66], "H281": [-0.88, -1.52, 1.47], "H183": [-0.51, -0.08, -0.48], "C169": [-0.5, -0.1, -1.57], "C155": [1.03, 0.33, -1.99], "O280": [1.3, 0.23, 2.27], "O233": [1.39, 2.23, 0.17], "C152": [-0.87, -1.64, -1.99], "C153": [-1.63, 0.98, -2.03], "O234": [2.64, -0.74, 0.29], "Si172": [2.46, -0.81, -1.34], "Si173": [1.55, 2.1, -1.46], "O246": [0.4, -3.12, 0.26], "O249": [-1.05, 1.45, 2.57], "Si190": [0.23, 0.79, 3.33], "O225": [-3.38, 0.32, 0.25], "O264": [-2.85, -2.28, 0.15], "C154": [2.08, -2.55, -1.96], "Si166": [-2.62, -2.26, -1.49], "Si167": [-3.41, 0.6, -1.39], "Si140": [1.2, 0.38, -3.9], "Si214": [-3.83, -1.15, 0.81], "O229": [-0.48, -0.36, 4.18], "Si137": [-0.91, -1.8, -3.91], "Si138": [-1.75, 1.11, -3.93], "C124": [-0.48, -0.1, -4.58], "C151": [-3.93, -1.06, -2.09], "O271": [-3.74, -1.22, 2.4], "C160": [4.19, -0.31, -1.94], "C161": [3.3, 2.6, -2.05], "C127": [2.51, -0.83, -4.51], "C128": [1.64, 2.11, -4.55]}, "top, those over 0.1 Å from the start": {"H282": [0.0, 0.0, 0.0], "H281": [0.4, 0.14, -0.68], "H183": [-1.6, -0.42, -0.37], "C169": [-1.28, -0.34, -1.4], "C155": [1.45, 0.46, -2.07], "C152": [-0.98, -1.66, -2.0], "C153": [-1.75, 0.92, -2.02], "Si172": [2.55, -0.76, -1.37], "Si173": [1.65, 2.14, -1.5], "O225": [-3.54, 0.33, 0.26], "Si166": [-2.72, -2.34, -1.48], "Si167": [-3.57, 0.6, -1.38], "C161": [3.36, 2.69, -2.07]}, "end, those over 0.1 Å from the start": {"H282": [-0.29, -0.03, -0.61], "H281": [0.48, 0.17, -1.83], "H183": [-1.81, -0.49, -0.35], "C169": [-1.16, -0.3, -1.2], "C155": [1.47, 0.47, -2.1], "C152": [-1.0, -1.72, -1.93], "C153": [-1.8, 0.97, -1.96], "Si172": [2.59, -0.8, -1.36], "Si173": [1.66, 2.18, -1.48], "O225": [-3.61, 0.34, 0.26], "Si166": [-2.69, -2.34, -1.48], "Si167": [-3.55, 0.62, -1.38], "Si140": [1.3, 0.42, -3.95], "Si214": [-3.93, -1.17, 0.82]}}, "run_times": ["r²SCAN relaxation in our DFT code (280 atoms): 35 s on 16 vCPUs (AMD EPYC).", "r²SCAN single point with a search for lower states in our DFT code, 5 runs (280 to 282 atoms): 107 to 302 s each on 16 vCPUs (AMD EPYC).", "sketches of the reaction's routes from a model of springs: 4 s on 2 vCPUs (AMD EPYC).", "searches for saddles and their ends with a learned potential, and not DFT (282 atoms): 23 s on one shared H100.", "r²SCAN single point in our DFT code, 3 runs (282 atoms): 26 to 38 s each on 16 vCPUs (AMD EPYC).", "r²SCAN relaxation of a reaction's end in our DFT code, 6 runs (282 atoms): 45 to 78 s each on 16 vCPUs (AMD EPYC).", "search of the reaction's routes with the learned potential PET-MAD (282 atoms): 1,675 s on 16 vCPUs (AMD EPYC).", "r²SCAN elastic band in our DFT code (282 atoms): 720 s on 16 vCPUs (AMD EPYC).", "HSE06 relaxation in our DFT code (280 atoms): 266 s on 16 vCPUs (AMD EPYC).", "HSE06 single point with a search for lower states in our DFT code, 4 runs (280 to 282 atoms): 31 to 46 s each on one H200.", "HSE06 relaxation of a reaction's end in our DFT code (282 atoms): 178 s on 16 vCPUs (AMD EPYC).", "HSE06 relaxation of a reaction's end in our DFT code (282 atoms): 15 s on one H200.", "HSE06 elastic band in our DFT code (282 atoms): 129 s on one H100.", "HSE06 single point with a search for lower states in our DFT code (282 atoms): 32 s on one H100.", "HISS single point with a search for lower states in our DFT code, 5 runs (280 to 282 atoms): 48 to 57 s each on one H200.", "RPBE single point with a search for lower states in our DFT code, 5 runs (280 to 282 atoms): 58 to 92 s each on 16 vCPUs (AMD EPYC).", "r²SCAN+rVV10 single point with a search for lower states in our DFT code, 5 runs (280 to 282 atoms): 80 to 248 s each on 16 vCPUs (AMD EPYC).", "r²SCAN displacements of hydrogen in our DFT code, 3 runs (282 atoms): 188 to 229 s each on 16 vCPUs (AMD EPYC)."]}